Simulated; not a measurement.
{"formula": "Ti3Fe4Ge4", "space_group": "Immm", "property": "plasma frequency and Fermi velocity", "method": {"name": "r²SCAN", "program": "The DFT code and BoltzTraP2 26.3.1", "known_error": "In our tests on 28 metals, its plasma frequencies missed the measured ones by 13% in the median and were mostly too high, most of all in the magnets Fe and FeSn, at 1.7 and 2.6 times the measured."}, "notes": ["BoltzTraP2 interpolated the bands from 952 irreducible k-points. The sums over the Fermi surface are at 300 K, without spin–orbit coupling. The plasma frequency is Drude's, unscreened. All electrons are taken to have one mean free path λ, which isn't calculated. Correlations that make electrons heavier are left out.", "These are the figures of the magnetic order that is given, and can change much with that order.", "The remaining notes are on the crystal's structure and ground state.", "r²SCAN puts the magnetic metals Cr, Fe and Co too low in energy beside many of their compounds, so one that has been made can seem unstable, most of all where that element is among its competing phases.", "r²SCAN can give a metal moments that are too large, or that the real one lacks, and can choose the wrong order."], "structure": {"cell": {"a": 3.537, "b": 6.959, "c": 12.862}, "sites": [["Ti", "2a", 0, 0, 0], ["Ti", "4j", 0.5, 0, 0.3802], ["Fe", "8l", 0, 0.2921, 0.3243], ["Ge", "4h", 0, 0.1954, 0.5], ["Ge", "4i", 0, 0, 0.2196]], "relaxed_in": "r²SCAN", "starting_structure": "a calculated one from the Alexandria database"}, "values": {"plasma_frequency_eV": 2.31, "rms_fermi_velocity_1e5_m_per_s": 2.27, "resistivity_times_mean_free_path_1e-16_ohm_m2": 22.8, "lowest_plasma_frequency_eV": 1.91, "highest_plasma_frequency_eV": 2.5, "resistivity_times_mean_free_path_along_best_axis_1e-16_ohm_m2": 19.4, "resistivity_times_mean_free_path_along_worst_axis_1e-16_ohm_m2": 32.1}, "ground_state": {"method": "r²SCAN", "program": "dft", "energy_above_hull_meV_per_atom": 101, "magnetic_order": "antiferromagnetic"}, "notes_on_the_results": {"notes": ["The plasma frequency is 2.50 eV along b, 2.46 along a and 1.91 along c, with a root mean square of 2.31. On their own k-mesh, these sums have 0.57 states per eV and atom at the Fermi level.", "The resistivity times λ is 19.4 × 10⁻¹⁶ Ω m² along b, 20.4 along a and 32.1 along c, with a harmonic mean of 22.8."]}, "run_times": {"this_property": ["r²SCAN single point with band energies, 6 runs (11 atoms, 648 k-points, spin-polarised): from 20 s (bands at 152 k-points) to 86 s (bands at 476 k-points) on 16 vCPUs, summing to 6.2 min.", "BoltzTraP2, band interpolation and Boltzmann transport, 3 runs (11 atoms, 12 bands): from 6 s (414 irreducible k-points) to 8 s (952 irreducible k-points) on 4 vCPUs (Intel Xeon), summing to 21 s.", "Together these used 1.7 vCPU-hours."]}}